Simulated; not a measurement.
{"formula": "Cs2Gd6N2Te7", "space_group": "C2/m", "property": "infrared spectrum", "method": {"name": "r²SCAN+rVV10, from the harmonic vibrations at Γ and the Born charges, with those charges from Berry phases, and with the electronic permittivity in PBEsol", "program": "dft", "known_error": "In our tests of r²SCAN on 200 measured infrared and Raman lines of 41 crystals, half of the frequencies were within 1.6% and nine in ten within 7%, soft ones worst, but no intensity was compared with a measurement; none of those tests was on a magnet."}, "notes": ["By symmetry, the optical modes are 16Ag + 8Bg, seen in Raman spectra alone; and 8Au + 16Bu, seen in infrared spectra alone.", "Only a few kinds of bond are examined in naming a mode's motion, so it may also stretch others.", "The lines are at their harmonic, transverse frequencies. Stability away from Γ wasn't calculated. Intensities are areas, averaged over directions and for a mole of the formula as it's written. A relative one has the largest as 100, and is null where symmetry forbids the line. Brackets give the direction of the field that is absorbed. Only the main shares of the kinetic energy are given.", "The values leave out spin–orbit coupling.", "The remaining notes are on the crystal's structure and ground state.", "Without spin–orbit coupling, a narrow gap in r²SCAN+rVV10 of a compound of Sb, Te, Hg or Tl can be too wide as well as too narrow.", "With spin–orbit coupling a gap in r²SCAN+rVV10 is usually too narrow, so it needn't be nearer the real one than the gap without.", "r²SCAN+rVV10 can choose the wrong magnetic order, or give one to a crystal that really has none."], "caution": "Some of these results are doubtful; see the notes after them.", "structure": {"cell": {"a": 23.981, "b": 4.238, "c": 11.444, "beta": 103.71}, "sites": [["Cs", "4i", 0.0663, 0, 0.6974], ["Gd", "4i", 0.1648, 0, 0.391], ["Gd", "4i", 0.2158, 0, 0.13], ["Gd", "4i", 0.4098, 0, 0.8629], ["N", "4i", 0.1377, 0, 0.1956], ["Te", "2a", 0, 0, 0], ["Te", "4i", 0.2405, 0, 0.6623], ["Te", "4i", 0.3367, 0, 0.0584], ["Te", "4i", 0.4254, 0, 0.5952]], "relaxed_in": "r²SCAN+rVV10", "starting_structure": "a calculated one from the Open Quantum Materials Database"}, "values": {"infrared_active_lines": 24, "strongest_line_cm-1": 528, "its_intensity_km_per_mol": 2444, "total_intensity_km_per_mol": 9022, "highest_polar_longitudinal_frequency_cm-1": 556, "lines": [{"frequency_cm-1": 33, "symmetry": "Bg", "relative_intensity": null, "raman_active": true, "kinetic_energy": "Gd 53%, Te 41%"}, {"frequency_cm-1": 37, "symmetry": "Bu (⊥ b)", "relative_intensity": 0, "raman_active": false, "kinetic_energy": "Te 80%, Gd 19%"}, {"frequency_cm-1": 38, "symmetry": "Ag", "relative_intensity": null, "raman_active": true, "kinetic_energy": "Te 42%, Gd 30%, Cs 28%"}, {"frequency_cm-1": 42, "symmetry": "Bg", "relative_intensity": null, "raman_active": true, "kinetic_energy": "Cs 89%"}, {"frequency_cm-1": 43, "symmetry": "Ag", "relative_intensity": null, "raman_active": true, "kinetic_energy": "Cs 72%"}, {"frequency_cm-1": 45, "symmetry": "Au (∥ b)", "relative_intensity": 0, "raman_active": false, "kinetic_energy": "Cs 85%"}, {"frequency_cm-1": 50, "symmetry": "Bu (⊥ b)", "relative_intensity": 2, "raman_active": false, "kinetic_energy": "Cs 80%"}, {"frequency_cm-1": 54, "symmetry": "Bu (⊥ b)", "relative_intensity": 0, "raman_active": false, "kinetic_energy": "Te 70%, Gd 24%"}, {"frequency_cm-1": 56, "symmetry": "Ag", "relative_intensity": null, "raman_active": true, "kinetic_energy": "Cs 39%, Te 35%, Gd 26%"}, {"frequency_cm-1": 57, "symmetry": "Bu (⊥ b)", "relative_intensity": 0, "raman_active": false, "kinetic_energy": "Cs 79%"}, {"frequency_cm-1": 59, "symmetry": "Au (∥ b)", "relative_intensity": 1, "raman_active": false, "kinetic_energy": "Gd 51%, Te 49%"}, {"frequency_cm-1": 62, "symmetry": "Ag", "relative_intensity": null, "raman_active": true, "kinetic_energy": "Te 44%, Gd 36%, Cs 20%"}, {"frequency_cm-1": 63, "symmetry": "Bg", "relative_intensity": null, "raman_active": true, "kinetic_energy": "Gd 48%, Te 47%"}, {"frequency_cm-1": 67, "symmetry": "Au (∥ b)", "relative_intensity": 5, "raman_active": false, "kinetic_energy": "Te 54%, Gd 45%"}, {"frequency_cm-1": 72, "symmetry": "Ag", "relative_intensity": null, "raman_active": true, "kinetic_energy": "Gd 37%, Cs 34%, Te 29%"}, {"frequency_cm-1": 78, "symmetry": "Bg", "relative_intensity": null, "raman_active": true, "kinetic_energy": "Gd 70%, Te 30%"}, {"frequency_cm-1": 79, "symmetry": "Bu (⊥ b)", "relative_intensity": 2, "raman_active": false, "kinetic_energy": "Te 55%, Gd 43%"}, {"frequency_cm-1": 87, "symmetry": "Au (∥ b)", "relative_intensity": 19, "raman_active": false, "kinetic_energy": "Te 85%"}, {"frequency_cm-1": 88, "symmetry": "Ag", "relative_intensity": null, "raman_active": true, "kinetic_energy": "Te 74%, Gd 20%"}, {"frequency_cm-1": 91, "symmetry": "Bu (⊥ b)", "relative_intensity": 3, "raman_active": false, "kinetic_energy": "Te 80%"}, {"frequency_cm-1": 93, "symmetry": "Bg", "relative_intensity": null, "raman_active": true, "kinetic_energy": "Te 81%, Gd 19%"}, {"frequency_cm-1": 93, "symmetry": "Au (∥ b)", "relative_intensity": 7, "raman_active": false, "kinetic_energy": "Te 67%, Gd 33%"}, {"frequency_cm-1": 93, "symmetry": "Bu (⊥ b)", "relative_intensity": 0, "raman_active": false, "kinetic_energy": "Te 77%, Gd 21%"}, {"frequency_cm-1": 103, "symmetry": "Ag", "relative_intensity": null, "raman_active": true, "kinetic_energy": "Te 70%, Gd 30%"}, {"frequency_cm-1": 105, "symmetry": "Ag", "relative_intensity": null, "raman_active": true, "kinetic_energy": "Gd 75%, Te 22%"}, {"frequency_cm-1": 106, "symmetry": "Ag", "relative_intensity": null, "raman_active": true, "kinetic_energy": "Te 62%, Gd 36%"}, {"frequency_cm-1": 108, "symmetry": "Bu (⊥ b)", "relative_intensity": 0, "raman_active": false, "kinetic_energy": "Gd 50%, Te 49%"}, {"frequency_cm-1": 112, "symmetry": "Au (∥ b)", "relative_intensity": 9, "raman_active": false, "kinetic_energy": "Gd 57%, Te 43%"}, {"frequency_cm-1": 114, "symmetry": "Bg", "relative_intensity": null, "raman_active": true, "kinetic_energy": "Te 51%, Gd 49%"}, {"frequency_cm-1": 114, "symmetry": "Au (∥ b)", "relative_intensity": 7, "raman_active": false, "kinetic_energy": "Te 55%, Gd 44%"}, {"frequency_cm-1": 114, "symmetry": "Bg", "relative_intensity": null, "raman_active": true, "kinetic_energy": "Gd 55%, Te 45%"}, {"frequency_cm-1": 118, "symmetry": "Bu (⊥ b)", "relative_intensity": 0, "raman_active": false, "kinetic_energy": "Te 79%, Gd 20%"}, {"frequency_cm-1": 122, "symmetry": "Ag", "relative_intensity": null, "raman_active": true, "kinetic_energy": "Gd 57%, Te 42%"}, {"frequency_cm-1": 122, "symmetry": "Bu (⊥ b)", "relative_intensity": 18, "raman_active": false, "kinetic_energy": "Te 54%, Gd 46%"}, {"frequency_cm-1": 124, "symmetry": "Ag", "relative_intensity": null, "raman_active": true, "kinetic_energy": "Te 94%"}, {"frequency_cm-1": 135, "symmetry": "Bu (⊥ b)", "relative_intensity": 16, "raman_active": false, "kinetic_energy": "Te 71%, Gd 29%"}, {"frequency_cm-1": 149, "symmetry": "Ag", "relative_intensity": null, "raman_active": true, "kinetic_energy": "Gd 64%, Te 36%"}, {"frequency_cm-1": 152, "symmetry": "Bu (⊥ b)", "relative_intensity": 2, "raman_active": false, "kinetic_energy": "Gd 66%, Te 34%"}, {"frequency_cm-1": 157, "symmetry": "Ag", "relative_intensity": null, "raman_active": true, "kinetic_energy": "Gd 73%, Te 27%"}, {"frequency_cm-1": 158, "symmetry": "Bu (⊥ b)", "relative_intensity": 2, "raman_active": false, "kinetic_energy": "Gd 68%, Te 32%"}, {"frequency_cm-1": 175, "symmetry": "Ag", "relative_intensity": null, "raman_active": true, "kinetic_energy": "Gd 90%"}, {"frequency_cm-1": 182, "symmetry": "Bu (⊥ b)", "relative_intensity": 2, "raman_active": false, "kinetic_energy": "Gd 84%"}, {"frequency_cm-1": 282, "symmetry": "Au (∥ b)", "relative_intensity": 98, "raman_active": false, "kinetic_energy": "N 98%", "motion": "stretches Gd–N"}, {"frequency_cm-1": 287, "symmetry": "Bg", "relative_intensity": null, "raman_active": true, "kinetic_energy": "N 99%", "motion": "stretches Gd–N"}, {"frequency_cm-1": 481, "symmetry": "Bu (⊥ b)", "relative_intensity": 76, "raman_active": false, "kinetic_energy": "N 96%", "motion": "stretches Gd–N"}, {"frequency_cm-1": 513, "symmetry": "Ag", "relative_intensity": null, "raman_active": true, "kinetic_energy": "N 96%", "motion": "stretches Gd–N"}, {"frequency_cm-1": 528, "symmetry": "Bu (⊥ b)", "relative_intensity": 100, "raman_active": false, "kinetic_energy": "N 97%", "motion": "stretches Gd–N"}, {"frequency_cm-1": 544, "symmetry": "Ag", "relative_intensity": null, "raman_active": true, "kinetic_energy": "N 96%", "motion": "stretches Gd–N"}]}, "ground_state": {"method": "r²SCAN+rVV10", "program": "dft", "energy_above_hull_meV_per_atom": 0, "magnetic_order": "antiferromagnetic", "kind_of_order_is_decided_in_this_method": false}, "notes_on_the_results": {"notes": ["HSE06 gave no electronic permittivity. The response to a field didn't converge with the k-points of our usual mesh, and no finer one was run. So PBEsol stood in for HSE06. In our tests PBEsol+U's value was 8 to 34% above HSE06's in seven magnets, and 81% in one with a narrow gap, so it doesn't compare well with another crystal's in HSE06.", "The second strongest line, at 282 cm⁻¹, is 98% as strong as the strongest, so a small error could make them change places.", "The Born charges, as means over directions and each element's atoms, are 1.44 for Cs, 3.58 for Gd, −3.92 for N and −2.36 for Te. A line's dipole needn't follow from the mean Born charges, since their principal values run from 1.05 to 1.68 for Cs, from 2.18 to 4.91 for Gd and from −3.50 to −1.05 for Te.", "The remaining notes are on the crystal's structure and ground state.", "The magnetic order is undecided, since the lowest states are too close to rank with confidence.", "The gap depends on the order: in r²SCAN+rVV10 and on the same k-points, another state, with a net moment of 14.0 μB per formula unit, has a gap that is 0.11 eV narrower."]}, "run_times": {"this_property": ["r²SCAN+rVV10 finite-difference Γ-point phonons with their ground state (17 atoms, 60 k-points, spin-polarised): 33 min on 16 vCPUs (AMD EPYC).", "r²SCAN+rVV10 single point with Berry-phase polarisation, 35 runs (17 atoms, 324 k-points, spin-polarised): 2.6 to 7.9 min each on 16 vCPUs, summing to 2.5 h.", "HSE06 single point (17 atoms, 15 k-points, spin-polarised): 92 s on 16 vCPUs (AMD EPYC).", "HSE06 DFPT permittivity and Born charges with their ground state (17 atoms, 15 k-points, spin-polarised): 35 min on 32 vCPUs (AMD EPYC).", "PBEsol single point (17 atoms, 20 k-points, spin-polarised): 33 s on 4 vCPUs (AMD EPYC).", "PBEsol single point (17 atoms, 96 k-points, spin-polarised): 34 s on 16 vCPUs (AMD EPYC).", "PBEsol single point with band energies, 2 runs (17 atoms, 96 k-points, spin-polarised): 42 s (bands at 10 k-points) and 88 s (bands at 93 k-points) on 16 vCPUs (AMD EPYC).", "PBEsol DFPT permittivity and Born charges with their ground state (17 atoms, 60 k-points, 135-point k-mesh for the density and further k-points of its own for the field's response, spin-polarised): 8.1 min on 32 vCPUs (Intel Xeon).", "Together these used 73 vCPU-hours."]}}